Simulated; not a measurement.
{"material": "CoSi₂ on GaN(0001)", "family": "contacts to nitride semiconductors", "design": {"semiconductor": "GaN", "face": "(0001)", "contact": "CoSi2"}, "name": "CoSi₂ on GaN(0001)", "semiconductor": "GaN", "semiconductor_face": "(0001)", "contact": "CoSi2", "contact_structure": "fluorite type", "contact_space_group": "Fm-3m", "spin": "none, so any magnetic order is left out", "terminating_element": null, "segregated_element": null, "method": "Periodic cells of alternating semiconductor and contact, each with two interfaces and its own orientation of the contact, which takes the strain. The learned potential PET-MAD chose each cell's endings and arrangement. Our DFT code then relaxed all but the semiconductor's middle in r²SCAN (PAW, 480 eV). A barrier joins r²SCAN's Fermi level to the bulk's HSE06 band edges through the electrostatic potential in that middle, with spin–orbit coupling in the valence edge. It is the named face's, and the interface energy is the mean of that face's and the opposite one's. The interface energy is against the bulk semiconductor and the strained contact, whose strain energy is the learned potential's, at the chemical potentials given, and against the pure element for any added atoms. A relaxation has settled once its forces are under 0.12 eV/Å and the next step promises under 0.03 eV, or once they are under 0.35 eV/Å and two steps have gained under 0.03 eV.", "check_against_measurements": {"summary": "This method failed its comparison with measurements on such contacts. Against published electron barriers of 13 contacts on GaN and AlN, it was 1.16 eV off (root mean square), though studies of n-type and p-type layers differ by more than that among themselves. Within one study, the difference between two contacts was 1.00 eV off, which is worse than the 0.42 eV of predicting none. AlGaN₂, BN, most compounds and interface energies are unchecked. That comparison came before the search was made to favour stoichiometric faces, and a rerun of most of its cases was still worse than predicting none. The calculated gaps of GaN and AlN are 3.15 and 5.61 eV, against a measured 3.43 (Liu et al., MRS Proceedings) and 6.02 (Physical Review B 82, 075208, 2010). So these values are this method's, and aren't known to be a real contact's.", "properties": {}}, "notes": ["with one cell, the barrier is that of the arrangement found, and another search could give a different one", "on this polar face the barrier is rough, as the potential's slope in the semiconductor's middle is followed in a straight line to the face", "every interface is clean and at 0 K; the search lets the outer 3 to 4 Å of each crystal mix, which for a reactive metal can take up most or all of the contact, as that may be only 11 Å thick", "the search is short and can miss the lowest arrangement, and the barriers have no image lowering or band bending", "the k-mesh is shifted to leave out the zone's centre, so states at a band's very edge aren't sampled; a negative barrier means that the Fermi level lies in the band, and its size is rough", "VASP supplied the band edges' small steps from the k-mesh to the true extrema, and the spin–orbit shift", "the search could add or remove outer atoms, so the element that meets the contact needn't be the one that usually ends this face"], "caution": "Some of these results are doubtful; see the notes after them.", "electron_barrier_eV": 0.05, "hole_barrier_eV": 3.11, "hse06_band_gap_eV": 3.15, "interface_energy_J_per_m2": 1.3, "values_are": "means over the cells", "cells_without_a_result": 0, "barrier_standard_error_eV": 0.27, "barrier_standard_error_is": "from the 0.27 eV by which such a contact's cells usually scatter", "chemical_potentials_against_the_elements_eV": {"Ga": -0.65, "N": -0.65, "Co": -0.62, "Si": -0.31}, "cells": [{"contact_face": "(100)", "contact_strains_percent": [3.9, -0.0], "area_angstrom2": 44.0, "formula": "Co16Ga40N44Si33", "electron_barrier_eV": 0.05, "hole_barrier_eV": 3.11, "interface_energy_J_per_m2": 1.3, "rough_electron_barrier_at_the_opposite_face_eV": -0.18, "k_mesh": [6, 4, 1], "largest_force_eV_per_angstrom": 0.064, "relaxation_settled": true, "thickest_mixed_layer_angstrom": 0.0, "contact_atoms": 49, "contact_atoms_over_3.6_angstrom_from_the_semiconductors": 29, "structure_from_the_learned_potential": {"lattice_angstrom": [[0.0, 5.523, 0.0], [-7.971, -2.761, 0.0], [-2.796, -1.281, 36.246]], "species": ["Si", "Si", "Si", "Si", "Si", "Si", "Co", "Co", "Co", "Co", "Si", "Si", "Si", "Si", "Si", "N", "N", "N", "N", "N", "Ga", "Ga", "Ga", "Ga", "Ga", "N", "N", "N", "N", "N", "Ga", "Ga", "Ga", "Ga", "Ga", "N", "N", "N", "N", "N", "Ga", "Ga", "Ga", "Ga", "Ga", "N", "N", "N", "N", "N", "Ga", "Ga", "Ga", "Ga", "Ga", "N", "N", "N", "N", "N", "Ga", "Ga", "Ga", "Ga", "Ga", "N", "N", "N", "N", "N", "Ga", "Ga", "Ga", "Ga", "Ga", "N", "N", "N", "N", "N", "Ga", "Ga", "Ga", "Ga", "Ga", "N", "N", "Ga", "N", "N", "N", "Ga", "Ga", "Ga", "Ga", "N", "N", "N", "N", "Si", "Si", "Si", "Si", "Co", "Co", "Co", "Si", "Si", "Si", "Si", "Si", "Si", "Co", "Co", "Co", "Si", "Si", "Si", "Si", "Si", "Si", "Co", "Co", "Co", "Si", "Si", "Si", "Si", "Si", "Si", "Co", "Co", "Co"], "cartesian_positions_angstrom": [[-7.098, 2.727, -15.195], [-7.061, 0.093, -15.194], [-4.322, 2.705, -15.182], [-4.345, 0.064, -15.134], [-1.725, 2.822, -15.122], [-1.718, 0.007, -15.027], [-5.733, -1.446, -13.837], [-0.302, 1.503, -13.798], [-3.144, 4.123, -13.758], [-5.742, 1.421, -13.728], [-7.395, 2.688, -12.576], [-1.896, 2.532, -12.559], [-3.294, 0.392, -12.482], [-6.82, -0.03, -12.473], [-4.44, 2.76, -12.47], [-7.867, 2.724, -10.803], [-1.617, 2.746, -10.75], [-6.451, -0.026, -10.714], [-3.222, 0.067, -10.706], [-4.725, 2.779, -10.689], [-1.578, 4.606, -10.153], [-4.802, -0.904, -10.058], [-0.044, 1.796, -10.042], [-6.329, 1.814, -10.026], [-3.171, 1.869, -9.948], [-1.584, 4.607, -8.19], [-4.785, -0.915, -8.126], [-0.009, 1.83, -8.122], [-6.363, 1.837, -8.11], [-3.182, 1.85, -8.054], [-0.004, 5.514, -7.459], [-3.176, -0.01, -7.457], [-6.378, -0.006, -7.448], [-1.581, 2.782, -7.445], [-4.785, 2.773, -7.428], [-6.376, -0.002, -5.519], [-3.183, -0.005, -5.524], [-4.785, 2.764, -5.505], [-0.002, -0.002, -5.527], [-1.588, 2.769, -5.517], [0.002, 1.84, -4.858], [-4.78, -0.917, -4.854], [-6.379, 1.84, -4.856], [-1.592, 4.604, -4.852], [-3.184, 1.841, -4.861], [0.0, 1.841, -2.917], [-4.783, -0.92, -2.917], [-6.377, 1.841, -2.917], [-1.594, 4.602, -2.917], [-3.188, 1.841, -2.917], [-6.377, 0.0, -2.277], [-3.188, 0.0, -2.277], [-4.783, 2.761, -2.277], [0.0, 0.0, -2.277], [-1.594, 2.761, -2.277], [-6.377, 0.0, -0.32], [-3.188, 0.0, -0.32], [-4.783, 2.761, -0.32], [0.0, 0.0, -0.32], [-1.594, 2.761, -0.32], [0.0, 1.841, 0.32], [-4.783, -0.92, 0.32], [-6.377, 1.841, 0.32], [-1.594, 4.602, 0.32], [-3.188, 1.841, 0.32], [0.0, 1.841, 2.277], [-4.783, -0.92, 2.277], [-6.377, 1.841, 2.277], [-1.594, 4.602, 2.277], [-3.188, 1.841, 2.277], [-6.377, 0.0, 2.917], [-3.188, 0.0, 2.917], [-4.783, 2.761, 2.917], [0.0, 0.0, 2.917], [-1.594, 2.761, 2.917], [-6.388, 0.009, 4.888], [-3.19, 0.003, 4.904], [-4.797, 2.748, 4.893], [0.008, 0.009, 4.888], [-1.583, 2.747, 4.893], [0.017, 1.838, 5.539], [-4.808, -0.931, 5.453], [-6.397, 1.839, 5.539], [-1.572, 4.592, 5.453], [-3.19, 1.865, 5.484], [-4.789, -0.934, 7.42], [-1.594, 4.588, 7.42], [-3.192, -0.012, 7.772], [-6.433, 1.864, 7.528], [-7.922, -0.899, 7.529], [-3.192, 1.859, 7.531], [-1.548, 2.778, 8.098], [-4.836, 2.778, 8.099], [-6.33, 0.033, 8.174], [-0.055, 0.032, 8.177], [-5.611, 0.105, 9.955], [-0.775, 0.101, 9.958], [-4.873, 2.867, 10.069], [-1.511, 2.864, 10.069], [-1.661, 4.407, 10.798], [-4.734, -1.113, 10.802], [-1.633, 1.324, 10.812], [-4.754, 1.327, 10.812], [-3.194, 0.111, 11.854], [-0.48, 2.876, 12.026], [-5.908, 2.878, 12.029], [-4.547, -1.267, 13.296], [-4.546, 1.497, 13.299], [-1.83, 1.492, 13.299], [-1.829, 4.261, 13.296], [-7.175, 1.492, 13.342], [-7.173, -1.262, 13.344], [-5.805, 0.114, 14.636], [-3.185, 2.875, 14.524], [-0.57, 0.114, 14.637], [-4.498, 1.515, 15.908], [-1.865, 4.231, 15.908], [-7.168, -1.266, 15.914], [-1.866, 1.523, 15.91], [-7.172, 1.494, 15.91], [-4.5, -1.284, 15.911], [-5.842, 2.87, 17.214], [-3.177, 0.114, 17.197], [-0.528, 2.871, 17.229], [-4.514, -1.256, 18.505], [-1.849, 1.48, 18.506], [-7.169, 1.5, 18.511], [-1.848, 4.278, 18.495], [-7.17, -1.28, 18.517], [-4.512, 1.482, 18.496], [-5.818, 0.099, 19.812], [-3.207, 2.885, 19.779], [-0.527, 0.111, 19.854]]}, "structure_relaxed_in_r2scan": {"lattice_angstrom": [[0.0, 5.523, 0.0], [-7.971, -2.761, 0.0], [-2.704, -1.242, 36.259]], "species": ["Si", "Si", "Si", "Si", "Si", "Si", "Co", "Co", "Co", "Co", "Si", "Si", "Si", "Si", "Si", "N", "N", "N", "N", "N", "Ga", "Ga", "Ga", "Ga", "Ga", "N", "N", "N", "N", "N", "Ga", "Ga", "Ga", "Ga", "Ga", "N", "N", "N", "N", "N", "Ga", "Ga", "Ga", "Ga", "Ga", "N", "N", "N", "N", "N", "Ga", "Ga", "Ga", "Ga", "Ga", "N", "N", "N", "N", "N", "Ga", "Ga", "Ga", "Ga", "Ga", "N", "N", "N", "N", "N", "Ga", "Ga", "Ga", "Ga", "Ga", "N", "N", "N", "N", "N", "Ga", "Ga", "Ga", "Ga", "Ga", "N", "N", "Ga", "N", "N", "N", "Ga", "Ga", "Ga", "Ga", "N", "N", "N", "N", "Si", "Si", "Si", "Si", "Co", "Co", "Co", "Si", "Si", "Si", "Si", "Si", "Si", "Co", "Co", "Co", "Si", "Si", "Si", "Si", "Si", "Si", "Co", "Co", "Co", "Si", "Si", "Si", "Si", "Si", "Si", "Co", "Co", "Co"], "cartesian_positions_angstrom": [[-7.21, 2.741, -15.188], [-7.162, 0.042, -15.175], [-4.41, 2.704, -15.172], [-4.435, 0.02, -15.125], [-1.826, 2.783, -15.12], [-1.805, -0.023, -15.059], [-5.843, -1.475, -13.812], [-0.43, 1.477, -13.725], [-3.202, 4.114, -13.731], [-5.871, 1.451, -13.756], [-7.445, 2.67, -12.569], [-1.896, 2.642, -12.538], [-3.078, 0.407, -12.5], [-6.88, -0.018, -12.489], [-4.458, 2.668, -12.502], [-7.852, 2.729, -10.746], [-1.613, 2.765, -10.685], [-6.439, -0.019, -10.698], [-3.146, 0.07, -10.684], [-4.714, 2.755, -10.675], [-1.544, 4.608, -10.122], [-4.77, -0.907, -10.135], [-0.028, 1.802, -10.05], [-6.309, 1.813, -10.03], [-3.159, 1.87, -9.945], [-1.566, 4.611, -8.142], [-4.766, -0.91, -8.146], [0.008, 1.834, -8.1], [-6.348, 1.839, -8.09], [-3.171, 1.853, -8.03], [0.016, 5.519, -7.463], [-3.17, -0.008, -7.471], [-6.356, -0.007, -7.472], [-1.567, 2.779, -7.451], [-4.772, 2.784, -7.449], [-6.366, -0.001, -5.516], [-3.178, -0.004, -5.514], [-4.777, 2.769, -5.502], [0.008, 0.0, -5.511], [-1.58, 2.769, -5.503], [0.012, 1.842, -4.87], [-4.774, -0.916, -4.866], [-6.37, 1.841, -4.871], [-1.586, 4.606, -4.865], [-3.179, 1.842, -4.876], [0.0, 1.841, -2.917], [-4.783, -0.92, -2.917], [-6.377, 1.841, -2.917], [-1.594, 4.602, -2.917], [-3.188, 1.841, -2.917], [-6.377, 0.0, -2.277], [-3.188, 0.0, -2.277], [-4.783, 2.761, -2.277], [0.0, 0.0, -2.277], [-1.594, 2.761, -2.277], [-6.377, 0.0, -0.32], [-3.188, 0.0, -0.32], [-4.783, 2.761, -0.32], [0.0, 0.0, -0.32], [-1.594, 2.761, -0.32], [0.0, 1.841, 0.32], [-4.783, -0.92, 0.32], [-6.377, 1.841, 0.32], [-1.594, 4.602, 0.32], [-3.188, 1.841, 0.32], [0.0, 1.841, 2.277], [-4.783, -0.92, 2.277], [-6.377, 1.841, 2.277], [-1.594, 4.602, 2.277], [-3.188, 1.841, 2.277], [-6.377, 0.0, 2.917], [-3.188, 0.0, 2.917], [-4.783, 2.761, 2.917], [0.0, 0.0, 2.917], [-1.594, 2.761, 2.917], [-6.381, 0.007, 4.868], [-3.188, 0.003, 4.866], [-4.792, 2.745, 4.872], [0.004, 0.007, 4.869], [-1.585, 2.746, 4.872], [0.02, 1.838, 5.545], [-4.793, -0.93, 5.472], [-6.397, 1.838, 5.546], [-1.584, 4.593, 5.472], [-3.188, 1.849, 5.506], [-4.777, -0.934, 7.406], [-1.598, 4.59, 7.407], [-3.188, -0.012, 7.906], [-6.426, 1.86, 7.505], [-7.921, -0.9, 7.504], [-3.188, 1.849, 7.498], [-1.551, 2.778, 8.106], [-4.825, 2.778, 8.106], [-6.325, 0.03, 8.188], [-0.05, 0.032, 8.188], [-5.587, 0.108, 9.933], [-0.785, 0.116, 9.934], [-4.839, 2.868, 10.022], [-1.535, 2.874, 10.021], [-1.64, 4.406, 10.816], [-4.731, -1.123, 10.818], [-1.62, 1.348, 10.833], [-4.75, 1.34, 10.829], [-3.186, 0.115, 11.842], [-0.445, 2.889, 12.035], [-5.929, 2.871, 12.027], [-4.544, -1.28, 13.301], [-4.539, 1.506, 13.316], [-1.834, 1.514, 13.306], [-1.836, 4.249, 13.313], [-7.176, 1.503, 13.366], [-7.174, -1.27, 13.375], [-5.812, 0.114, 14.632], [-3.189, 2.877, 14.557], [-0.569, 0.119, 14.641], [-4.499, 1.506, 15.913], [-1.882, 4.247, 15.91], [-7.175, -1.259, 15.916], [-1.877, 1.513, 15.93], [-7.177, 1.493, 15.922], [-4.496, -1.271, 15.928], [-5.844, 2.876, 17.209], [-3.184, 0.117, 17.231], [-0.539, 2.882, 17.22], [-4.532, -1.26, 18.519], [-1.859, 1.498, 18.523], [-7.174, 1.5, 18.518], [-1.851, 4.272, 18.53], [-7.174, -1.269, 18.542], [-4.522, 1.498, 18.533], [-5.823, 0.107, 19.842], [-3.215, 2.897, 19.817], [-0.526, 0.121, 19.877]]}}], "notes_on_the_results": {"known_limit": "This design's search didn't favour stoichiometric faces.", "notes": ["in cell 1 the two interfaces together hold much more N than the semiconductor's formula gives, as the search could add and remove atoms; a real contact with less N to draw on could have another barrier", "the chemical potentials given are in the middle of the range that the two crystals allow; the search could add or remove atoms at those, as if from a reservoir, and the interface energy includes what that gained; had the two crystals been their only source, with pure elements left over, the same cells would give about 1.8 J/m², or less if those elements reacted in turn", "at electron barriers under 0.29 eV the Fermi level is inside r²SCAN's own conduction band, whose electrons may hold the barrier up"]}, "run_times": ["structure search with the learned potential PET-MAD, 2 runs (106 to 133 atoms): 466 to 660 s each on 16 vCPUs (AMD EPYC).", "r²SCAN relaxation in our DFT code (133 atoms): 178 s on 16 vCPUs (AMD EPYC).", "r²SCAN single point in our DFT code (133 atoms): 721 s on 16 vCPUs (AMD EPYC)."]}